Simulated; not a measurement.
{"molecule": "LaOBr", "what": "How bromooxolanthanum ionises, takes up an electron and breaks into ions, in the gas", "formula": "BrLaO", "about": "Each species is calculated as one molecule in vacuum, in its lowest form found. Molecules are chosen to fill series, and some have never been made.", "series": ["The ions of MOBr, in the gas", "The ions of La(O)X, in the gas", "Ions by the loss of O from MOBr, in the gas", "Ions by the loss of O from La(O)X, in the gas", "Ions by the loss of Br from MOBr, in the gas", "Ions by the loss of X from La(O)X, in the gas"], "method": {"program": "PySCF 2.15.1, with density fitting. Our own code converges most of its orbitals, by direct minimisation, moves the atoms, and does some of its sums in a faster order.", "structures": "Relaxed in ωB97X-D3(BJ) and def2-TZVP (def2-SVP on C and H past 12 atoms), with core potentials beyond Kr, and with diffuse s and p functions for an anion. Differences of its forces gave the harmonic vibrations. Hirshfeld's charges and spins rest on spherical, spin-restricted Hartree–Fock atoms in their ground configurations, with fractional fillings.", "search": "A neutral's shapes, conformers and spins were searched with the learned potential OrbMol-v2, and then with DFT. Each ion was relaxed in its likely spins, first in def2-SVP, from the neutral's structure, from forms that the potential proposed and, with up to 8 atoms, from stretched and bent ones. It's the lowest form that any start reached, even if its bonds changed. Other isomers weren't searched for, and may lie lower.", "energies": "Differences of single points on those structures, with all electrons and scalar relativity (X2C), in x2c-TZVPPall with diffuse s, p and d functions (on H, x2c-TZVPall with a diffuse s). Each electronic state is the lowest found in ωB97X-D3(BJ), and the other methods start from it. Open shells are unrestricted, and so is a singlet where that was found to lower it. The main method is ωB97M-V, whose VV10 term is added after convergence, and B2GP-PLYP is a double hybrid. Each species has the spin that is lowest in ωB97M-V, unless all three other functionals put another lower. PBE0, and r²SCAN more so, tend to spread a hole or an extra electron too widely, which makes such ions too stable. An anion counts only if it holds its electron, in ωB97M-V and at its own structure, since the energy of one that doesn't depends on the basis.", "CCSD(T)": "On BHandHLYP's determinant of the same state, in x2c-QZVPPall with diffuse s to f functions (on H, x2c-TZVPPall with diffuse s and p). The empty orbitals are cut to the natural ones with fillings over about 10⁻⁴, and MP2 adds the rest. The valence is correlated, with the outer core of groups 1 to 12 and the filled d shell of groups 13 and 14. It isn't extrapolated to a complete basis.", "shared_terms": "Every method's value includes the same spin–orbit shift, from two-component X2C with Boettger's screening, in a split-valence basis, with 30% exact and 70% non-collinear Slater exchange, whose spin part is scaled where a transition metal's spin would otherwise change. In tests that scaling itself lowered a state by up to 0.14 eV (2% of an ionisation energy), and which states had it isn't recorded. The shift can also miss much of a degenerate level's lowering, which matters most in small radicals of heavy metals. Adiabatic values and thresholds are for 0 K, with the same unscaled zero-point energies. Vertical ones have none. An affinity is positive where the anion lies below the neutral.", "neutrals_whose_search_was_refined_in_PBE0-D3(BJ)_in_dft": ["LaBr"]}, "checks_against_measurements": ["On 24 measured vertical ionisation energies of transition metals' compounds (d⁰ and d¹⁰ halides and oxides, metallocenes and two carbonyls), ωB97M-V is off by a mean of 0.22 eV (2.3%), which passes the limit of 5% that was set beforehand, as do its trends. It had no case like this one, so this counts as unchecked.", "On 23 measured adiabatic ionisation energies of transition metals' compounds (small oxides, carbonyls, Cp compounds and three monofluorides), ωB97M-V is off by a mean of 0.22 eV (2.9%), which passes the limit of 5% that was set beforehand, as do its trends. It had no case like this one, so this counts as unchecked.", "On 36 measured adiabatic electron affinities of transition metals' compounds (mostly oxides and carbonyls, with only two halides), ωB97M-V is off by a mean of 0.20 eV (9.8%), which passes the limit of 12% that was set beforehand, as do its trends. It had no case like this one, so this counts as unchecked.", "On 14 measured vertical detachment energies (two thirds of them of metal halides' closed-shell anions), ωB97M-V is off by a mean of 0.13 eV (2.7%), but that is too few to judge. It gave no value for 1 more. Its mean signed error is -2.0%, and its largest is 0.22 eV. Its differences between related molecules are 17% off, and 5 of the 5 that are clearly not zero have the right sign. The other methods' mean errors are PBE0-D3(BJ) 11.1% on 14, r²SCAN-D4 15.0% on 14, B2GP-PLYP-D3(BJ) 5.4% on 14, CCSD(T) 1.2% on 14.", "On 16 measured thresholds of dissociative ionisation (of halomethanes, three hydrides and three carbonyls), ωB97M-V is off by a mean of 0.25 eV (2.1%), which passes the limit of 3% that was set beforehand, as do its trends. It had no case like this one, so this counts as unchecked.", "Vertical affinities and the other thresholds have no check of their own."], "check_of_the_search": "120 of these molecules, of up to 25 atoms, were drawn at random and calculated again from other starts, with twice the search. Of 63 main-group ones, 59 kept their ionisation energies and adiabatic affinity within 0.05 eV (about 0.5% of an ionisation energy), and in 1 a value changed by over 0.2 eV or only one search found the ion. Of 57 with a transition metal, 54 kept their ionisation energies and adiabatic affinity within 0.05 eV (about 0.5% of an ionisation energy), and in none a value changed by over 0.2 eV or only one search found the ion.", "check_in_a_second_code": "Psi4 1.11 repeated ωB97M-V's single points for 56 small molecules drawn at random, from its own first guess and with no search for the electronic state. Of 99 adiabatic ionisation energies and affinities, 88 agree within 0.02 eV (about 0.2% of an ionisation energy, or 1% of an affinity), and 9 differ by over 0.1 eV. In 8 of those Psi4's total energies are the higher, as they would be if it stopped in a higher state. The median difference is 0.3 meV. ", "doubts": ["Some of these results are doubtful; see the notes after them."], "ionisation": {"vertical_ionisation_energy": {"eV": {"ωB97M-V": 9.08, "PBE0-D3(BJ)": 8.85, "r²SCAN-D4": 8.7, "B2GP-PLYP-D3(BJ)": 9.28, "CCSD(T)": 9.25}, "agreement": "They agree on its sign, and span 0.58 eV (6% of ωB97M-V's).", "of_which_eV": {"spin–orbit": -0.02}}, "adiabatic_ionisation_energy": {"eV": {"ωB97M-V": 8.93, "PBE0-D3(BJ)": 8.85, "r²SCAN-D4": 8.85, "B2GP-PLYP-D3(BJ)": 9.06, "CCSD(T)": 9.21}, "agreement": "They agree on its sign, and span 0.36 eV (4% of ωB97M-V's).", "of_which_eV": {"zero-point": -0.02, "spin–orbit": 0.01}}, "the_ion's_relaxation_from_the_neutral's_structure_in_ωB97M-V_eV": -0.17, "the_orbital_that_is_emptied_in_ωB97M-V": {"percent_on": {"O 2p": 67, "Br 4p": 14, "La 5d": 6, "La 5p": 4, "beyond the free atoms' filled and partly filled shells": 6}, "rms_radius_Å": 1.8, "without_that_electron_it_is_a": "doublet"}}, "attachment": {"vertical_electron_affinity": {"eV": {"ωB97M-V": 0.91, "PBE0-D3(BJ)": 1.04, "r²SCAN-D4": 0.99, "B2GP-PLYP-D3(BJ)": 1.0, "CCSD(T)": 1.02}, "agreement": "They agree on its sign, and span 0.13 eV (14% of ωB97M-V's).", "of_which_eV": {"spin–orbit": 0.0}}, "adiabatic_electron_affinity": {"eV": {"ωB97M-V": 0.94, "PBE0-D3(BJ)": 1.06, "r²SCAN-D4": 1.03, "B2GP-PLYP-D3(BJ)": 1.06, "CCSD(T)": 1.07}, "agreement": "They agree on its sign, and span 0.13 eV (14% of ωB97M-V's).", "of_which_eV": {"zero-point": 0.01, "spin–orbit": 0.01}}, "anion's_vertical_detachment_energy": {"eV": {"ωB97M-V": 1.03, "PBE0-D3(BJ)": 1.15, "r²SCAN-D4": 1.1, "B2GP-PLYP-D3(BJ)": 1.11, "CCSD(T)": 1.13}, "agreement": "They agree on its sign, and span 0.12 eV (12% of ωB97M-V's).", "of_which_eV": {"spin–orbit": 0.0}}, "the_ion's_relaxation_from_the_neutral's_structure_in_ωB97M-V_eV": -0.01, "the_extra_electron's_orbital_in_the_relaxed_anion_in_ωB97M-V": {"percent_on": {"La 6s": 62, "La 5d": 8, "beyond the free atoms' filled and partly filled shells": 27}, "rms_radius_Å": 3.0, "without_that_electron_it_is_a": "singlet"}}, "breaking": {"a_threshold_is": "The least energy that an electron has to bring, for two parts at rest in their lowest forms. An ion can appear later than that, since no barrier or rate of breaking is calculated, and attachment happens only at the molecule's resonances, which aren't calculated either. A negative threshold means that the step gives out energy. To break a bond into neutrals or an ion pair, an electron usually has to excite the molecule first, which can take several eV more than the energy given. Only the breaks that are listed were calculated, and another, such as one within a ligand or the loss of H2 or HX, may need less.", "breaks": [{"parts": [{"species": "LaBr", "name": "lanthanum monobromide", "spins": {"LaBr": "singlet", "LaBr⁺": "doublet", "LaBr⁻": "doublet"}, "in_ωB97M-V_eV": {"adiabatic ionisation energy": 5.62, "adiabatic electron affinity": 0.94}}, {"species": "O", "name": "oxygen atom", "spins": {"O": "triplet", "O⁺": "quartet", "O⁻": "doublet"}, "in_ωB97M-V_eV": {"adiabatic ionisation energy": 13.79, "adiabatic electron affinity": 1.47}}], "thresholds": [{"bond dissociation energy at 0 K": "LaOBr → LaBr + O", "eV": {"ωB97M-V": 7.67, "PBE0-D3(BJ)": 7.51, "r²SCAN-D4": 7.68, "B2GP-PLYP-D3(BJ)": 7.61, "CCSD(T)": 7.78}, "agreement": "They agree on its sign, and span 0.27 eV (4% of ωB97M-V's).", "of_which_eV": {"zero-point": -0.06, "spin–orbit": -0.02}}, {"dissociative ionisation": "e⁻ + LaOBr → LaBr⁺ + O + 2 e⁻", "eV": {"ωB97M-V": 13.29, "PBE0-D3(BJ)": 13.17, "r²SCAN-D4": 13.39, "B2GP-PLYP-D3(BJ)": 13.3, "CCSD(T)": 13.52}, "agreement": "They agree on its sign, and span 0.35 eV (3% of ωB97M-V's).", "of_which_eV": {"zero-point": -0.05, "spin–orbit": -0.01}, "dissociation_energy_of_LaOBr⁺_into_these_in_ωB97M-V_eV": 4.36}, {"dissociative ionisation": "e⁻ + LaOBr → LaBr + O⁺ + 2 e⁻", "eV": {"ωB97M-V": 21.45, "PBE0-D3(BJ)": 21.34, "r²SCAN-D4": 21.37, "B2GP-PLYP-D3(BJ)": 21.26, "CCSD(T)": 21.28}, "agreement": "They agree on its sign, and span 0.19 eV (1% of ωB97M-V's).", "of_which_eV": {"zero-point": -0.06, "spin–orbit": -0.02}, "dissociation_energy_of_LaOBr⁺_into_these_in_ωB97M-V_eV": 12.53}, {"dissociative attachment": "e⁻ + LaOBr → LaBr⁻ + O", "eV": {"ωB97M-V": 6.73, "PBE0-D3(BJ)": 6.54, "r²SCAN-D4": 6.74, "B2GP-PLYP-D3(BJ)": 6.69, "CCSD(T)": 6.65}, "agreement": "They agree on its sign, and span 0.20 eV (3% of ωB97M-V's).", "of_which_eV": {"zero-point": -0.06, "spin–orbit": -0.08}, "dissociation_energy_of_LaOBr⁻_into_these_in_ωB97M-V_eV": 7.67}, {"dissociative attachment": "e⁻ + LaOBr → LaBr + O⁻", "eV": {"ωB97M-V": 6.2, "PBE0-D3(BJ)": 6.15, "r²SCAN-D4": 6.19, "B2GP-PLYP-D3(BJ)": 6.23, "CCSD(T)": 6.38}, "agreement": "They agree on its sign, and span 0.23 eV (4% of ωB97M-V's).", "of_which_eV": {"zero-point": -0.06, "spin–orbit": -0.02}, "dissociation_energy_of_LaOBr⁻_into_these_in_ωB97M-V_eV": 7.14}, {"ion pair": "e⁻ + LaOBr → LaBr⁺ + O⁻ + e⁻", "eV": {"ωB97M-V": 11.82, "PBE0-D3(BJ)": 11.81, "r²SCAN-D4": 11.9, "B2GP-PLYP-D3(BJ)": 11.93, "CCSD(T)": 12.12}, "agreement": "They agree on its sign, and span 0.31 eV (3% of ωB97M-V's).", "of_which_eV": {"zero-point": -0.05, "spin–orbit": -0.01}}]}, {"parts": [{"species": "LaO", "name": "lanthanum monoxide", "spins": {"LaO": "doublet", "LaO⁺": "singlet", "LaO⁻": "singlet"}, "in_ωB97M-V_eV": {"adiabatic ionisation energy": 5.11, "adiabatic electron affinity": 0.97}}, {"species": "Br", "name": "bromine atom", "spins": {"Br": "doublet", "Br⁺": "triplet", "Br⁻": "singlet"}, "in_ωB97M-V_eV": {"adiabatic ionisation energy": 11.71, "adiabatic electron affinity": 3.23}}], "thresholds": [{"bond dissociation energy at 0 K": "LaOBr → LaO + Br", "eV": {"ωB97M-V": 4.32, "PBE0-D3(BJ)": 4.3, "r²SCAN-D4": 4.41, "B2GP-PLYP-D3(BJ)": 4.36, "CCSD(T)": 4.19}, "agreement": "They agree on its sign, and span 0.22 eV (5% of ωB97M-V's).", "of_which_eV": {"zero-point": -0.02, "spin–orbit": -0.14}}, {"dissociative ionisation": "e⁻ + LaOBr → LaO⁺ + Br + 2 e⁻", "eV": {"ωB97M-V": 9.44, "PBE0-D3(BJ)": 9.58, "r²SCAN-D4": 9.63, "B2GP-PLYP-D3(BJ)": 9.66, "CCSD(T)": 9.43}, "agreement": "They agree on its sign, and span 0.23 eV (2% of ωB97M-V's).", "of_which_eV": {"zero-point": -0.02, "spin–orbit": -0.15}, "dissociation_energy_of_LaOBr⁺_into_these_in_ωB97M-V_eV": 0.51}, {"dissociative ionisation": "e⁻ + LaOBr → LaO + Br⁺ + 2 e⁻", "eV": {"ωB97M-V": 16.03, "PBE0-D3(BJ)": 16.05, "r²SCAN-D4": 16.22, "B2GP-PLYP-D3(BJ)": 16.04, "CCSD(T)": 15.87}, "agreement": "They agree on its sign, and span 0.35 eV (2% of ωB97M-V's).", "of_which_eV": {"zero-point": -0.02, "spin–orbit": -0.19}, "dissociation_energy_of_LaOBr⁺_into_these_in_ωB97M-V_eV": 7.11}, {"dissociative attachment": "e⁻ + LaOBr → LaO⁻ + Br", "eV": {"ωB97M-V": 3.35, "PBE0-D3(BJ)": 3.41, "r²SCAN-D4": 3.61, "B2GP-PLYP-D3(BJ)": 3.42, "CCSD(T)": 3.17}, "agreement": "They agree on its sign, and span 0.44 eV (13% of ωB97M-V's).", "of_which_eV": {"zero-point": -0.02, "spin–orbit": -0.15}, "dissociation_energy_of_LaOBr⁻_into_these_in_ωB97M-V_eV": 4.3}, {"dissociative attachment": "e⁻ + LaOBr → LaO + Br⁻", "eV": {"ωB97M-V": 1.09, "PBE0-D3(BJ)": 1.04, "r²SCAN-D4": 1.08, "B2GP-PLYP-D3(BJ)": 1.13, "CCSD(T)": 0.93}, "agreement": "They agree on its sign, and span 0.20 eV (18% of ωB97M-V's).", "of_which_eV": {"zero-point": -0.02, "spin–orbit": 0.01}, "dissociation_energy_of_LaOBr⁻_into_these_in_ωB97M-V_eV": 2.04}, {"ion pair": "e⁻ + LaOBr → LaO⁺ + Br⁻ + e⁻", "eV": {"ωB97M-V": 6.21, "PBE0-D3(BJ)": 6.32, "r²SCAN-D4": 6.3, "B2GP-PLYP-D3(BJ)": 6.42, "CCSD(T)": 6.17}, "agreement": "They agree on its sign, and span 0.25 eV (4% of ωB97M-V's).", "of_which_eV": {"zero-point": -0.02, "spin–orbit": 0.0}}]}], "notes": ["In ωB97M-V the lowest dissociative ionisation here is e⁻ + LaOBr → LaO⁺ + Br + 2 e⁻, at 9.44 eV. It's the lowest in the other methods too.", "In ωB97M-V the lowest dissociative attachment here is e⁻ + LaOBr → LaO + Br⁻, at 1.09 eV. It's the lowest in the other methods too."]}, "structures": [{"species": "LaOBr", "spin": "singlet", "starts_relaxed": {"by the learned potential": 8, "by DFT": 5}, "in_ωB97X-D3(BJ)": {"parts": [{"part": "La", "count": 1, "Hirshfeld_charge_e": 0.97}, {"part": "O", "count": 1, "distances_Å": {"La–O": 1.909}, "Hirshfeld_charge_e": -0.6}, {"part": "Br", "count": 1, "distances_Å": {"La–Br": 2.783}, "Hirshfeld_charge_e": -0.37}], "angles_degrees": {"Br–La–O": [115]}, "zero_point_energy_eV": 0.072, "harmonic_wavenumbers_cm⁻¹": "115 232 820", "atoms_Å": "La 0.000 0.000 0.000; O -0.171 -1.888 0.218; Br 2.260 1.139 1.159"}}, {"species": "LaOBr⁺", "spin": "doublet", "⟨S²⟩_in_ωB97M-V": 0.76, "starts_relaxed": {"by the learned potential": 20, "by DFT": 9}, "in_ωB97X-D3(BJ)": {"parts": [{"part": "La", "count": 1, "Hirshfeld_charge_e": 1.4, "Hirshfeld_spin": 0.04}, {"part": "O", "count": 1, "distances_Å": {"La–O": 2.14}, "Hirshfeld_charge_e": -0.26, "Hirshfeld_spin": 0.93}, {"part": "Br", "count": 1, "distances_Å": {"La–Br": 2.621}, "Hirshfeld_charge_e": -0.14, "Hirshfeld_spin": 0.03}], "angles_degrees": {"Br–La–O": [108]}, "zero_point_energy_eV": 0.057, "harmonic_wavenumbers_cm⁻¹": "80 290 556", "atoms_Å": "La 0.000 0.000 0.000; O 0.057 -2.092 0.448; Br 2.100 1.116 1.103"}}, {"species": "LaOBr⁻", "spin": "doublet", "⟨S²⟩_in_ωB97M-V": 0.75, "starts_relaxed": {"by the learned potential": 20, "by DFT": 8}, "in_ωB97X-D3(BJ)": {"parts": [{"part": "La", "count": 1, "Hirshfeld_charge_e": 0.13, "Hirshfeld_spin": 0.98}, {"part": "O", "count": 1, "distances_Å": {"La–O": 1.945}, "Hirshfeld_charge_e": -0.67, "Hirshfeld_spin": 0.0}, {"part": "Br", "count": 1, "distances_Å": {"La–Br": 2.865}, "Hirshfeld_charge_e": -0.46, "Hirshfeld_spin": 0.01}], "angles_degrees": {"Br–La–O": [113]}, "zero_point_energy_eV": 0.066, "harmonic_wavenumbers_cm⁻¹": "115 196 760", "atoms_Å": "La 0.000 0.000 0.000; O -0.106 -1.899 0.410; Br 2.226 1.282 1.269"}}], "notes_on_the_results": {"doubts": ["The methods disagree on the spin of LaBr: the triplet is lower in r²SCAN-D4, by up to 0.03 eV. The relaxed LaBr is taken as the singlet in every method.", "In ωB97M-V, LaBr is a mixture of spins (⟨S²⟩ is 0.35, against 0.00 for a pure singlet), and no energy is corrected for that.", "In the reference determinant of B2GP-PLYP-D3(BJ), LaBr⁻ is a mixture of spins (⟨S²⟩ is 1.09, against 0.75 for a pure doublet), which makes B2GP-PLYP-D3(BJ) less sure.", "In r²SCAN-D4 the adiabatic ionisation energy is above the vertical one, by up to 0.14 eV in electronic energy, which a method's own lowest structures and states couldn't give. These are single points on ωB97X-D3(BJ)'s, so at least one of the two values is poor there."]}, "run_times": ["search over shapes, conformers and spins, with the learned potential OrbMol-v2, 2 runs (2 to 3 atoms): 10 to 11 s each on 4 vCPUs (AMD EPYC).", "ωB97X-D3(BJ) relaxations of a neutral species, with its vibrations, and its single points in four functionals and with spin–orbit coupling, and its ions at that structure, its Hartree–Fock orbitals and its dipole in small fields, in PySCF, 5 runs (1 to 3 atoms): 18 to 473 s each on 4 vCPUs (AMD EPYC).", "CCSD(T) in a quadruple-zeta basis, in PySCF, 3 runs (3 atoms): 145 to 419 s each on 8 vCPUs (AMD EPYC, Intel Xeon).", "search over the ions' shapes, conformers and spins, with the learned potential OrbMol-v2 (3 atoms): 22 s on 4 vCPUs (AMD EPYC).", "ωB97X-D3(BJ) relaxations of a cation, with its vibrations, and its single points in four functionals and with spin–orbit coupling, in PySCF, 5 runs (1 to 3 atoms): 7 to 396 s each on 4 vCPUs (AMD EPYC).", "ωB97X-D3(BJ) relaxations of an anion, with its vibrations, and its single points in four functionals and with spin–orbit coupling, in PySCF, 5 runs (1 to 3 atoms): 10 to 489 s each on 4 vCPUs (AMD EPYC).", "CCSD(T) in a quadruple-zeta basis, in PySCF, 12 runs (1 to 2 atoms): 5 to 312 s each on 4 vCPUs (AMD EPYC)."]}